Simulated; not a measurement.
{"formula": "Rb3KNp2Se6", "space_group": "C2/m", "property": "electric field gradients and quadrupole couplings", "method": {"name": "r²SCAN+rVV10", "program": "dft", "known_error": "In our tests on 74 crystals, none a known magnet or with a U, 83 quadrupole couplings lay typically 10% from the measured ones, but small ones can be far off, and in four salts with nearly degenerate d orbitals Fe's Mössbauer splittings were mostly 1.6 to 3 times too large."}, "notes": ["The gradients are for atoms at rest. Vzz is the tensor's principal value of largest size. A coupling is the size of eQVzz/h, for the isotope's tabulated quadrupole moment Q (Stone, IAEA, INDC(NDS)-0833, 2021). A site's number counts its element's sites in the structure's order.", "Spin–orbit coupling is left out, which can move the gradients at and beside Np. In our tests it moved some heavy elements' by next to nothing, and Bi's in Bi₂Se₃ by over half.", "The gradients are those of the magnetic state, whose order, uneven filling of the orbitals or slight distortion can give a site a gradient or an asymmetry that the structure's symmetry forbids. Where it makes a site's atoms differ, the largest is given. An NQR line leaves out the hyperfine field of that order, which would split it.", "The remaining notes are on the crystal's structure and ground state.", "A partly filled 5f shell has several states in r²SCAN, and a calculation can end in one that is up to 0.1 eV per atom above the lowest, with another gap and another ranking of the magnetic orders.", "The ground state's moments on neptunium are the spins alone, without the orbital moments that spin–orbit coupling brings. The real moments on neptunium, and their order, may be quite different, or they may vanish.", "r²SCAN puts the filled 5f levels of neptunium too high and the empty ones too low, so the real gap may be much wider than r²SCAN's.", "With spin–orbit coupling a gap in r²SCAN+rVV10 is usually too narrow, so it needn't be nearer the real one than the gap without.", "r²SCAN+rVV10 can choose the wrong magnetic order, or give one to a crystal that really has none."], "caution": "Some of these results are doubtful; see the notes after them.", "values": {"sites": {"Rb1": {"Vzz_1e21_V_per_m2": 7.26, "asymmetry": 0.76, "isotope": "87Rb", "quadrupole_coupling_size_MHz": 23.4, "highest_NQR_line_MHz": 12.8}, "Rb2": {"Vzz_1e21_V_per_m2": 4.04, "asymmetry": 0.87, "isotope": "87Rb", "quadrupole_coupling_size_MHz": 13.1, "highest_NQR_line_MHz": 7.3}, "K": {"Vzz_1e21_V_per_m2": 1.91, "asymmetry": 0.76, "Vzz_axis": "at 76° to its shortest bond (to Se)", "isotope": "39K", "quadrupole_coupling_size_MHz": 2.78, "highest_NQR_line_MHz": 1.52}, "Np": {"Vzz_1e21_V_per_m2": null}, "Se1": {"Vzz_1e21_V_per_m2": -4.2, "asymmetry": 0.13}, "Se2": {"Vzz_1e21_V_per_m2": -1.37, "asymmetry": 0.19}, "Se3": {"Vzz_1e21_V_per_m2": -3.17, "asymmetry": 0.04}}}, "structure": {"cell": {"a": 19.929, "b": 4.303, "c": 9.469, "beta": 106.08}, "sites": [["Rb", "2a", 0, 0, 0], ["Rb", "4i", 0.3461, 0, 0.6675], ["K", "2c", 0, 0, 0.5], ["Np", "4i", 0.3319, 0, 0.1689], ["Se", "4i", 0.1725, 0, 0.6343], ["Se", "4i", 0.1804, 0, 0.0477], ["Se", "4i", 0.4717, 0, 0.2403]], "relaxed_in": "r²SCAN+rVV10", "starting_structure": "a calculated one from the Alexandria database"}, "ground_state": {"method": "r²SCAN+rVV10", "program": "dft", "energy_above_hull_meV_per_atom": 37, "magnetic_order": "antiferromagnetic", "kind_of_order_is_decided_in_this_method": false}, "notes_on_the_results": {"notes": ["In 10²¹ V/m², Vzz comes out as −13.9 (asymmetry 0.72) at Np. That isn't given as a value, since the f shell may be partly filled, and this calculation can't be relied on for which of its orbitals are filled.", "Where the asymmetry is near 1, Vzz's sign and axis say little.", "The remaining notes are on the crystal's structure and ground state.", "Against the structure on which the magnetic orders were first compared, the lowest one's relaxation strains the crystal by up to 1.9%."]}, "run_times": {"this_property": ["r²SCAN+rVV10 single point with electric field gradients (12 atoms, 288 k-points, spin-polarised): 4.3 min on 16 vCPUs (Intel Xeon)."]}}